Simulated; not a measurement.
{"formula": "C12H16Cl4N2Pd", "space_group": "C2/m", "property": "spin–orbit splittings at the band edges", "method": {"name": "r²SCAN with spin–orbit coupling", "program": "dft", "known_error": "In our tests on 11 semiconductors with no atom heavier than tellurium, r²SCAN's split-off energies were typically 5% under the measured ones (in Carrier and Wei, arXiv:cond-mat/0403409), while its gaps are usually too narrow, and its spin splittings have had only one test against measurement (Sakano et al., arXiv:1205.3005)."}, "notes": ["The bands, and so the gap, were made self-consistent with spin–orbit coupling, with no atom moved.", "The crystal has an inversion, which with time reversal keeps every level twofold, so no band's spins are split.", "Coordinates of k are in the reciprocal axes of the conventional cell.", "The remaining notes are on the crystal's structure and ground state.", "In a crystal of molecules, the gap in r²SCAN+rVV10 was typically 35 to 45% narrower than by G₀W₀ in our tests."], "values": {"r²SCAN_gap_without_the_coupling_eV": 2.14, "r²SCAN_gap_with_the_coupling_eV": 2.07, "valence_top_at": "near k = (0.67, 0, 0)", "conduction_bottom_at": "near k = (0.08, 0.58, −0.5)", "valence_spin_splitting_meV": 0, "valence_spin_splitting_coefficient_α_eV_Å": 0, "conduction_spin_splitting_meV": 0, "conduction_spin_splitting_coefficient_α_eV_Å": 0}, "structure": {"cell": {"a": 10.299, "b": 11.233, "c": 7.251, "beta": 110.69}, "sites": [["N", "4i", 0.2056, 0, 0.6504], ["H", "4i", 0.1494, 0, 0.5014], ["H", "4i", 0.3455, 0, 0.3321], ["H", "8j", 0.0119, 0.4202, 0.6867], ["H", "8j", 0.1506, 0.3084, 0.9849], ["H", "8j", 0.2095, 0.1834, 0.6532], ["Pd", "2a", 0, 0, 0], ["C", "4i", 0.353, 0, 0.0464], ["C", "4i", 0.425, 0, 0.2637], ["C", "8j", 0.1831, 0.3932, 0.0578], ["C", "8j", 0.2418, 0.1046, 0.7433], ["Cl", "8j", 0.0745, 0.145, 0.2427]], "relaxed_in": "r²SCAN+rVV10", "starting_structure": "a measured one from the Crystallography Open Database"}, "ground_state": {"method": "r²SCAN+rVV10", "program": "dft", "energy_above_hull_meV_per_atom": 138, "magnetic_order": "none"}, "notes_on_the_results": {"notes": ["Without the coupling, the valence edge at the zone-boundary point k = (0, 1, 0) has three levels within 215 meV. With it, the second pair of levels there lies 78 meV lower than the first, and the third 391 meV lower. The closest fit to one threefold level has a split-off energy of 310 meV. That doesn't count as a value, since without the coupling another level lies only 163 meV beyond them, and may be among those pairs.", "Without the coupling, the conduction edge isn't a threefold level that lies clear of the other bands, so it gets no split-off energy."]}, "run_times": {"this_property": ["r²SCAN single point (35 atoms, 24 k-points): 12 s on 4 vCPUs (AMD EPYC).", "r²SCAN single point (35 atoms, 96 k-points): 9 s on 16 vCPUs (AMD EPYC).", "r²SCAN single point with band energies, 2 runs (35 atoms, 24 k-points): 7 s (bands at 20 k-points) and 10 s (bands at 67 k-points) on 16 vCPUs (AMD EPYC).", "r²SCAN+SOC single point with band energies (35 atoms, 24 k-points, with a search for the band edges over many further k-points): 19 s on 16 vCPUs (AMD EPYC).", "Together these used 13 vCPU-minutes."]}}